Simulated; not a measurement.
{"formula": "Fe2As", "space_group": "P4/nmm", "property": "the elastic constants, and the bulk, shear and Young's moduli", "method": {"name": "small strains, starting from the crystal as relaxed in rev-vdW-DF2", "program": "VASP 6.6.1", "run_in": "rev-vdW-DF2", "as_run": ["VASP strained the relaxed crystal, in rev-vdW-DF2."], "by_quantity": ["bulk modulus: rev-vdW-DF2, Hill's mean"], "in_general": "The cell is strained slightly along each independent direction, its atoms are relaxed, and the elastic constants are read from the stresses, in the ground state's own method and magnetic order. The moduli are Hill's means for a dense polycrystal at 0 K. They say how a perfect crystal gives at first, and nothing of when it yields or breaks. Our DFT code, VASP or ABINIT gives the forces and stresses, and our own scripts fit the constants to them. Outside our DFT code they also relax the atoms, and they correct VASP's stress for its cutoff."}, "notes": ["VASP strained the relaxed crystal, in rev-vdW-DF2."], "values": {"bulk_modulus_in_GPa": 154, "shear_modulus_in_GPa": 40, "Young's_modulus_in_GPa": 110}, "structure": {"origin_choice": 2, "cell": {"a": 3.597, "c": 5.816}, "sites": [["Fe", "2a", 0.75, 0.25, 0], ["Fe", "2c", 0.25, 0.25, 0.3268], ["As", "2c", 0.25, 0.25, 0.733]], "relaxed_in": "rev-vdW-DF2", "starting_structure": "a measured one from the Crystallography Open Database"}, "notes_on_the_results": {"notes": ["Elastic constants in GPa (atoms relaxed under strains of about 2%, x along a and y in the plane of a and b): C₁₁ = 203, C₁₂ = 95.0, C₁₃ = 134, C₃₃ = 306, C₄₄ = 23.1, C₆₆ = 56.6.", "A polycrystal, by Hill's mean: bulk modulus 154 GPa, shear modulus 39.7 GPa, Young's modulus 110 GPa, Poisson's ratio 0.38."]}, "run_times": {"this_calculation": ["The learned potential PET-OMat, finite-difference Hessian to precondition DFT's relaxation, 5 runs (12 atoms): 10 to 11 s each on 4 vCPUs (Intel Xeon), summing to 54 s.", "VASP, rev-vdW-DF2 relaxation in a fixed cell for the elastic constants, 5 runs (12 atoms, 1,280 k-points, spin-polarised): from 17 min (2 steps) to 4.4 h (5 steps) on 16 vCPUs, summing to 11 h.", "Together these used 173 vCPU-hours."]}}